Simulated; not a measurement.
{"formula": "AlTi3N4", "space_group": "Pm-3m", "property": "a calculation that gave no result", "of": {"calculation": "a core-hole calculation", "settings": {"element": "Ti", "functional": "hse06"}}, "method": {"name": "a core-hole calculation in HSE06, for the crystal as relaxed in r²SCAN", "program": "dft"}, "structure": {"cell": {"a": 4.201}, "sites": [["Al", "1a", 0, 0, 0], ["Ti", "3c", 0, 0.5, 0.5], ["N", "1b", 0.5, 0.5, 0.5], ["N", "3d", 0.5, 0, 0]], "relaxed_in": "r²SCAN", "starting_structure": "an ordered model of a disordered alloy, made by putting other elements into a structure from the Materials Project or the Crystallography Open Database and relaxing it with the learned potential PET-OMat"}, "ground_state": {"method": "r²SCAN", "program": "dft", "energy_above_hull_meV_per_atom": 169, "magnetic_order": "none"}, "notes_on_the_results": {"notes": ["The DFT code gave no binding energy, since with the hole the supercell's moments or occupations changed by more than it allows for a hole."]}, "run_times": {"this_calculation": ["HSE06 single point (8 atoms, 432 k-points): 48 s on 16 vCPUs (AMD EPYC).", "HSE06 ΔSCF core-level binding energy from a ground state and a spin-polarised core-hole run, with its final state rejected (64 atoms, 54 k-points): 29 min on 32 vCPUs (AMD EPYC).", "Together these used 16 vCPU-hours."]}}